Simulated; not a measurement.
{"material": "amorphous Si₉₃B₇ oxynitride with 23% N", "family": "silicate glasses and oxynitrides", "design": {"base": "Si", "second": "B", "second_percent": 7, "third": null, "third_percent": 0, "fourth": null, "fourth_percent": 0, "nitrogen": 23}, "nominal_atomic_percent": {"B": 2.53, "N": 14.67, "O": 49.12, "Si": 33.67}, "method": "One cell of this glass, which learned potentials quenched from the melt and DFT then relaxed. One cell's values scatter about the glass's. Springs kept the hot anions from pairing. So fast a quench leaves more disorder than a real glass has, and the composition may really crystallise or unmix. VASP then calculated the cells in r²SCAN+rVV10 at one k-point, without spin. A cell counts as relaxed if no force is over 0.15 eV/Å. A learned potential proposes how the ions follow a strain or a field, and directions in which it slides are pinned. That can leave one cell's modulus a fifth too high. The moduli are Voigt's averages, an upper bound. Neighbours are counted within 1.32 times the cation's usual distance to its three nearest anions, and their means are over the cations. The mean bond length averages each kind of bond's median. The formation energy is from the elements' crystals and molecules, whose runs had their own cutoff and k-meshes, with no correction. The electrons' responses are plain r²SCAN's. The spectrum is of independent electrons on a finer mesh, with the empty bands raised by HSE06's shift. Tauc's line is fitted where α is 30,000 to 200,000 per cm, and no gap is given where it ends well below the cells' lowest transitions. The index is at 633 nm, from ε∞ in a finite field, with that spectrum's dispersion.", "check_against_measurements": {"summary": "Against measurements on dense films and bulk glasses of oxides and oxynitrides, this method's mean error, and its root-mean-square error in a change, were: density 1% low and 5% (45 cases); Young's modulus 18% low and 21% (29 cases); index 1% high and 3% (34 cases); dielectric constant κ 3% low and 37% (76 cases); Tauc gap 13% low and 23% (31 cases, and 1 with no value). Over amorphous materials of all sorts, they were 1% high and 2% for 50 bond lengths, and 1% high and 13% for 53 coordination numbers. No formation energy or thermal conductivity was compared.", "properties": {"density": {"bar": "met", "least_change_taken_as_resolved": "12%"}, "Young's modulus": {"bar": "missed, with an error in a change of 21% (23% among films), against a bar of 11% and 64% for predicting no change", "least_change_taken_as_resolved": "26%"}, "refractive index": {"bar": "missed, with an error in a change of 4.1% among films, against a bar of 3.5% and 19% for predicting no change", "least_change_taken_as_resolved": "7%"}, "dielectric constant κ": {"bar": "missed, with an error in a change of 37% (45% among films), against a bar of 15% and 90% for predicting no change", "least_change_taken_as_resolved": "45%"}, "Tauc gap": {"bar": "missed, with an error in a change of 23%, against a bar of 9% and 39% for predicting no change", "least_change_taken_as_resolved": "26%"}, "mean bond length": {"bar": "missed, with an error in a change of 2.7% among films, against a bar of 2% and 22% for predicting no change", "least_change_taken_as_resolved": "4%"}, "mean coordination number": {"bar": "missed, with an error in a change of 13% (15% among films), against a bar of 10% and 69% for predicting no change", "least_change_taken_as_resolved": "17%"}}}, "caution": "Some of these results are doubtful; see the notes after them.", "atoms_in_the_cell": {"B": 2, "N": 14, "O": 48, "Si": 33}, "density_g_per_cm3": 2.339, "youngs_modulus_gpa": 92.669, "mean_coordination": 3.886, "mean_bond_length_angstrom": 1.647, "formation_energy_ev_per_atom": -2.421, "bulk_modulus_gpa": 58.069, "shear_modulus_gpa": 37.547, "failures": [], "structure_from_the_learned_potential": {"cubic_cell_side_angstrom": 11.087, "positions_angstrom": {"B": [[7.424, 2.18, 4.975], [3.571, 0.513, 7.919]], "N": [[3.413, 2.61, 2.287], [9.987, 8.154, 10.386], [0.293, 1.073, 9.427], [2.149, 6.584, 10.633], [3.42, 4.127, 11.019], [9.041, 8.84, 1.356], [0.524, 10.364, 0.578], [7.851, 3.302, 5.397], [4.703, 1.612, 0.045], [1.82, 4.98, 2.106], [5.027, 5.659, 9.27], [7.323, 0.883, 4.498], [1.086, 2.063, 6.452], [3.187, 1.032, 4.592]], "O": [[10.439, 4.15, 5.903], [4.202, 8.238, 9.973], [5.157, 0.553, 2.827], [10.538, 6.483, 1.578], [2.917, 6.894, 8.095], [1.833, 4.858, 6.226], [4.2, 4.043, 7.053], [8.67, 5.958, 5.598], [8.153, 6.21, 0.715], [10.057, 9.296, 7.864], [8.058, 3.548, 1.722], [4.449, 6.517, 0.775], [8.752, 1.996, 9.1], [1.336, 2.873, 3.951], [6.06, 4.546, 0.532], [0.038, 9.036, 5.486], [8.278, 4.214, 10.264], [5.164, 10.287, 5.051], [0.478, 4.602, 0.076], [1.912, 1.884, 0.236], [9.832, 2.006, 0.546], [9.493, 1.662, 3.246], [9.51, 0.06, 5.853], [0.911, 9.135, 2.94], [0.693, 0.246, 4.425], [2.592, 9.471, 4.862], [5.272, 7.825, 7.521], [9.258, 10.871, 10.482], [10.421, 3.891, 2.421], [0.161, 6.703, 8.451], [3.495, 4.264, 4.345], [6.877, 9.686, 3.067], [2.752, 10.775, 10.32], [8.481, 7.63, 3.56], [2.761, 1.503, 8.465], [6.272, 5.513, 6.927], [8.713, 4.325, 7.74], [9.322, 10.207, 3.538], [8.546, 8.638, 5.945], [2.644, 11.042, 2.177], [4.086, 6.323, 5.704], [6.456, 7.391, 5.135], [4.696, 0.202, 8.655], [0.765, 3.547, 8.3], [6.418, 3.374, 8.538], [1.231, 8.702, 9.142], [3.223, 10.844, 6.883], [2.826, 8.691, 1.19]], "Si": [[8.074, 7.347, 5.092], [10.011, 9.671, 0.192], [5.463, 4.565, 7.978], [4.4, 7.197, 8.73], [10.746, 8.244, 8.884], [1.041, 9.727, 4.435], [4.777, 5.194, 10.923], [7.657, 4.651, 0.588], [3.618, 1.054, 2.922], [5.516, 6.802, 6.27], [3.61, 10.637, 5.337], [6.123, 10.877, 3.861], [3.391, 7.602, 0.177], [1.65, 7.099, 9.064], [1.165, 1.948, 8.196], [2.043, 5.043, 0.311], [9.434, 2.699, 1.977], [8.382, 9.086, 2.86], [9.778, 1.293, 10.144], [1.345, 0.483, 10.697], [0.713, 3.773, 6.649], [9.043, 0.495, 4.312], [1.556, 1.56, 4.897], [3.415, 2.534, 0.584], [2.491, 3.765, 3.155], [1.731, 9.78, 1.699], [8.028, 3.445, 8.886], [9.813, 9.576, 6.283], [4.113, 0.541, 10.121], [9.396, 7.272, 0.702], [8.853, 4.435, 6.128], [3.404, 4.857, 5.845], [0.146, 5.021, 1.652]]}}, "structure_relaxed_by_dft": {"cubic_cell_side_angstrom": 11.073, "positions_angstrom": {"B": [[7.399, 2.184, 4.964], [3.553, 0.495, 7.905]], "N": [[3.418, 2.6, 2.286], [9.97, 8.147, 10.373], [0.293, 1.073, 9.413], [2.143, 6.568, 10.6], [3.415, 4.114, 10.99], [9.029, 8.834, 1.356], [0.521, 10.355, 0.577], [7.831, 3.313, 5.37], [4.709, 1.599, 0.045], [1.822, 4.958, 2.093], [5.025, 5.665, 9.258], [7.321, 0.879, 4.487], [1.079, 2.065, 6.444], [3.188, 1.025, 4.6]], "O": [[10.42, 4.137, 5.883], [4.189, 8.236, 9.958], [5.147, 0.528, 2.828], [10.547, 6.494, 1.577], [2.919, 6.893, 8.066], [1.824, 4.861, 6.218], [4.192, 4.044, 7.044], [8.66, 5.959, 5.608], [8.151, 6.198, 0.743], [10.039, 9.298, 7.867], [8.041, 3.522, 1.715], [4.429, 6.509, 0.773], [8.743, 2.002, 9.095], [1.334, 2.859, 3.938], [6.048, 4.54, 0.533], [0.033, 9.022, 5.497], [8.271, 4.23, 10.252], [5.161, 10.27, 5.062], [0.467, 4.593, 0.074], [1.917, 1.883, 0.236], [9.843, 2.004, 0.557], [9.501, 1.67, 3.256], [9.5, 0.077, 5.861], [0.894, 9.114, 2.939], [0.693, 0.237, 4.426], [2.591, 9.441, 4.848], [5.274, 7.827, 7.502], [9.242, 10.864, 10.472], [10.394, 3.909, 2.427], [0.156, 6.694, 8.421], [3.486, 4.251, 4.345], [6.887, 9.672, 3.082], [2.749, 10.762, 10.3], [8.503, 7.617, 3.558], [2.761, 1.51, 8.439], [6.262, 5.511, 6.911], [8.703, 4.321, 7.727], [9.331, 10.199, 3.544], [8.527, 8.639, 5.939], [2.637, 11.024, 2.173], [4.077, 6.324, 5.688], [6.45, 7.383, 5.108], [4.69, 0.19, 8.635], [0.763, 3.552, 8.292], [6.409, 3.372, 8.529], [1.23, 8.692, 9.124], [3.187, 10.801, 6.883], [2.796, 8.667, 1.184]], "Si": [[8.07, 7.341, 5.085], [9.994, 9.666, 0.194], [5.456, 4.564, 7.968], [4.401, 7.2, 8.713], [10.727, 8.232, 8.871], [1.035, 9.7, 4.436], [4.767, 5.187, 10.906], [7.645, 4.643, 0.596], [3.612, 1.044, 2.927], [5.511, 6.803, 6.248], [3.601, 10.609, 5.34], [6.121, 10.86, 3.87], [3.375, 7.591, 0.169], [1.649, 7.087, 9.032], [1.165, 1.95, 8.185], [2.038, 5.026, 0.297], [9.428, 2.698, 1.983], [8.391, 9.076, 2.866], [9.77, 1.298, 10.135], [1.344, 0.486, 10.683], [0.705, 3.774, 6.639], [9.04, 0.502, 4.314], [1.555, 1.553, 4.893], [3.428, 2.524, 0.582], [2.493, 3.752, 3.147], [1.717, 9.767, 1.701], [8.019, 3.449, 8.879], [9.794, 9.576, 6.287], [4.124, 0.527, 10.106], [9.391, 7.267, 0.705], [8.837, 4.428, 6.115], [3.396, 4.858, 5.837], [0.15, 5.022, 1.656]]}}, "notes_on_the_results": {"known_limit": "Over the 6 cells of amorphous Si₉₃B₇ oxynitride with 23% N, 4 of the 15 B atoms have only two neighbours. The learned potential's fast quench often leaves such atoms, so boron's coordination here, and the properties that depend on it, needn't be a real glass's."}, "run_times": ["melt and quench on the learned potential PET-MAD-S 1.6 (with VASP's single points, to correct its pressure), 6 runs (97 to 102 atoms): 3,962 to 10,082 s each on 4 vCPUs (AMD EPYC, Intel Xeon).", "r²SCAN+rVV10 relaxation in VASP, 6 runs (97 to 102 atoms): 187 to 531 s each on 16 vCPUs (AMD EPYC, Intel Xeon).", "r²SCAN response to a field in VASP, 4 runs (97 to 102 atoms): 706 to 1,552 s each on 16 vCPUs (AMD EPYC, Intel Xeon).", "r²SCAN+rVV10 force constants in VASP, 4 runs (97 to 102 atoms): 373 to 875 s each on 16 vCPUs (AMD EPYC, Intel Xeon).", "r²SCAN+rVV10 elastic constants in VASP, 6 runs (97 to 102 atoms): 629 to 1,035 s each on 16 vCPUs (AMD EPYC, Intel Xeon).", "HSE06 levels in VASP, 4 runs (97 to 102 atoms): 156 to 206 s each on 16 vCPUs (AMD EPYC, Intel Xeon).", "r²SCAN optical spectrum in VASP, 4 runs (97 to 102 atoms): 303 to 584 s each on 16 vCPUs (AMD EPYC, Intel Xeon).", "r²SCAN response to a field in VASP (again, by damped steps, as the Born charges had missed their sum rule) (97 atoms): 2,563 s on 16 vCPUs (Intel Xeon)."]}